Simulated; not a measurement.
{"formula": "BiOI", "space_group": "P4/nmm", "property": "relaxed structure and ground state", "method": {"name": "PBE0", "program": "dft", "in_general": "The crystal is relaxed with density functional theory in a plane-wave PAW code, using PBE0, a hybrid functional with a quarter of exact exchange, with spin. DFT starts from a learned potential's guess (PET-MAD or PET-OMat) where that lies near the starting structure, and from the starting structure too where the guess goes far. A few collinear magnetic orders are tried wherever a moment survives, and the relaxation keeps the starting symmetry unless such an order lowers it. All this is at 0 K, for perfectly ordered crystals, without zero-point energy, spin–orbit coupling, a Hubbard U or long-range dispersion forces. Here r²SCAN relaxes each crystal first and searches its magnetic orders. PBE0 then relaxes it again on a coarser k-mesh, and its energy is corrected to the usual mesh by the change that r²SCAN shows between the two. In HSE06, where we tested it, that leaves an error of about 2 meV per atom in an insulator, and up to 20 in a metal. Where both functionals give a crystal no moments and a gap of over 0.15 eV, and r²SCAN shows that the coarser mesh displaces its structure, that is corrected in the same way.", "caveats": ["Spin–orbit coupling, which is left out, may narrow this gap. In our tests on 266 insulators with bismuth, pooled over methods from PBE and r²SCAN to hybrids and G₀W₀, it took 0.45 eV off the gap in the median, and up to 1.7."]}, "structure": {"origin_choice": 2, "cell": {"a": 3.985, "c": 10.071}, "sites": [["Bi", "2c", 0.25, 0.25, 0.1205], ["O", "2a", 0.75, 0.25, 0], ["I", "2c", 0.25, 0.25, 0.6947]], "relaxed_in": "PBE0", "starting_structure": "a measured one from the Crystallography Open Database", "before_relaxation": {"space_group": "P4/nmm", "origin_choice": 2, "cell": {"a": 3.994, "c": 9.155}, "sites": [["Bi", "2c", 0.25, 0.25, 0.1336], ["O", "2a", 0.75, 0.25, 0], ["I", "2c", 0.25, 0.25, 0.6659]]}}, "values": {"volume_Å3_per_atom": 26.66, "density_g_per_cm3": 7.31, "formation_energy_eV_per_atom": -0.946, "band_gap_eV": 2.97, "least_direct_gap_eV": 3.39, "magnetic_order": "none"}, "measured": ["Measured at 295 K: a = 3.994 Å and c = 9.155 Å (Kandanapitiye et al., Inorganic Chemistry, 2014; COD 4341500). The relaxed volume is 9.5% larger. In the measured cell, the relaxed fractional coordinates put every atom within 0.27 Å of its measured place."], "notes_on_the_results": {"notes": ["Relaxed BiOI: space group P4/nmm, 6 atoms in the primitive cell, 26.66 Å³ per atom, 7.31 g/cm³", "Neighbours: Bi has 4 O at 2.33 Å and 4 I at 3.38 Å [BiO₄I₄ square antiprism]. O has 4 Bi at 2.33 Å. I has 4 Bi at 3.38 Å. The shortest Bi–Bi distance is 3.72 Å.", "The strongest bonds, judged by their lengths, form layers, and the shortest contact between those is I–I at 4.83 Å.", "Formation energy: −0.946 eV per atom, from rhombohedral Bi (space group R-3m), O₂ molecules and solid I₂ (space group Cmce).", "Magnetism: no moments.", "r²SCAN had relaxed the crystal to 25.70 Å³ per atom.", "Band gap (PBE0): 2.97 eV, indirect, from a point near k = (0.46, 0, 0.5) to Γ. The least direct gap is 3.39 eV, at Z. Spin–orbit coupling, which is left out, may narrow this gap. In our tests on 266 insulators with bismuth, pooled over methods from PBE and r²SCAN to hybrids and G₀W₀, it took 0.45 eV off the gap in the median, and up to 1.7. On this structure r²SCAN's gap is 1.91 eV, and its least direct gap is 2.29 eV. Here k is in the reciprocal axes of the conventional cell."]}, "run_times": {"this_calculation": ["r²SCAN single point, 3 runs (6 atoms): from 5 s (36 k-points) to 7 s (64 k-points, spin-polarised) on 4 vCPUs (AMD EPYC), summing to 18 s.", "r²SCAN relaxation, 2 runs (6 atoms): 7 s (64 k-points, 5 steps) and 11 s (256 k-points, 3 steps) on 4 vCPUs (AMD EPYC).", "PBE0 relaxation (6 atoms, 36 k-points, 7 steps): 20 s on 16 vCPUs (AMD EPYC).", "r²SCAN single point with band energies, 3 runs (6 atoms, 64 k-points): from 5 s (bands at 30 k-points) to 9 s (bands at 61 k-points) on 4 vCPUs (AMD EPYC), summing to 19 s.", "PBE0 single point with band energies (6 atoms, 64 k-points, bands at 2 k-points): 13 s on 16 vCPUs (AMD EPYC).", "Together these used 12 vCPU-minutes."]}}